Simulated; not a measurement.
{"formula": "GdNiSi2", "space_group": "Cmcm", "property": "Bader charges", "method": {"name": "r²SCAN, with Bader's analysis of the density", "program": "our DFT code", "known_error": "In our tests on over 100 crystals, our DFT code's and VASP's mean charges of an element differed by 0.01 e in the median, and by about 0.3 e at most, in perchlorates, where our DFT code's match a calculation with all the electrons."}, "notes": ["Sites are numbered by element in the order of the structure's list, and are given only where an element's atoms differ by 0.05 e or more.", "A Bader charge is not an oxidation state: in a salt it's usually smaller, and in an alloy it also counts how the atoms share the space.", "Our own script averages the atoms' charges, and gives any maximum of the density on a bond between two like atoms of a non-metal or metalloid to those atoms.", "Electrons between the atoms, as in an electride, count as an atom's unless the density has a maximum there.", "The remaining notes are on the crystal's structure and ground state.", "r²SCAN can choose the wrong magnetic order in a metal."], "values": {"mean_charges_e": {"Gd": 1.55, "Ni": -0.94, "Si": -0.3}, "charges_of_unlike_sites_e": {"Si1": -0.71, "Si2": 0.11}, "mean_basin_volumes_Å3": {"Gd": 16.6, "Ni": 14.7, "Si": 17.1}}, "structure": {"cell": {"a": 4.036, "b": 16.328, "c": 3.978}, "sites": [["Gd", "4c", 0, 0.1064, 0.25], ["Ni", "4c", 0, 0.3208, 0.25], ["Si", "4c", 0, 0.4594, 0.25], ["Si", "4c", 0, 0.7502, 0.25]], "relaxed_in": "r²SCAN", "starting_structure": "a calculated one from the Materials Project"}, "ground_state": {"method": "r²SCAN", "program": "our DFT code", "energy_above_hull_meV_per_atom": 0, "magnetic_order": "antiferromagnetic"}, "run_times": {"this_property": ["Our DFT code, r²SCAN single point with Bader charges (8 atoms, 672 k-points, spin-polarised): 79 s on 16 vCPUs (AMD EPYC)."]}}